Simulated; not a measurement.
{"formula": "Mg4Pt3Zn", "space_group": "I4/mmm", "property": "optical response and colour of a metal", "method": {"name": "r²SCAN", "program": "dft", "known_error": "In our tests on 21 metals, its reflectance near 633 nm missed the measured one by 4 percentage points in the median, but by 19 to 28 in copper, TiN and AuAl₂, and in an earlier test by 38 in VN."}, "notes": ["The spectrum is that of independent particles, without local fields or spin–orbit coupling. The free electrons' damping isn't calculated, but taken as 0.1 eV. The transitions between bands are smeared by 0.1 eV, and their lifetimes, which would smooth peaks and dips, are left out.", "A reflectance is a flat surface's at normal incidence, and the colour is that of its mirror reflection in daylight. They and ε are means over polarisations. The film is free-standing and has that mean ε, and the sunlight is AM1.5G. The sphere is far smaller than the wavelength, and a value for a range is a mean over photon energy.", "The lowest plasmon is taken as the first energy at which ε₁ rises through zero with an ε₂ under 2, or under 5 if that zero is sharp. The strongest peak of energy loss can lie far higher. Over 8 eV ε₁ often grazes zero, so the plasmon can be many eV wide, and another zero could have counted. Its energy hasn't been tested against measurement."], "structure": {"cell": {"a": 4.235, "c": 14.104}, "sites": [["Mg", "8g", 0, 0.5, 0.1291], ["Pt", "2a", 0, 0, 0], ["Pt", "4e", 0, 0, 0.2516], ["Zn", "2b", 0, 0, 0.5]], "relaxed_in": "r²SCAN", "starting_structure": "a calculated one from the Alexandria database"}, "values": {"unscreened_plasma_energy_of_free_electrons_eV": 6.28, "least_unscreened_plasma_energy_over_polarisations_eV": 5.97, "polarisation_of_plasmon_and_onset": "along c", "lowest_plasmon_eV": 12.82, "interband_onset_eV": null, "reflectance_percent": {"450 nm": 66, "550 nm": 67, "633 nm": 73, "650 nm": 74}, "permittivity_at_633_nm": {"ε1": -15, "ε2": 13}, "interband_ε2": {"0.5 eV": 98, "0.75 eV": 88, "1 eV": 42, "1.25 eV": 24, "1.5 eV": 18, "2 eV": 12, "3 eV": 7.7, "5 eV": 4.4}, "plasmonic_quality_−ε1/ε2_at_633_nm": 1.1, "colour_CIELAB": {"L*": 86, "a*": 4, "b*": 2, "C*": 4}, "sunlight_absorbed_by_an_opaque_piece_percent": 24, "daylight_through_a_10_nm_film_percent": 29, "width_of_hyperbolic_range_eV": 0.0, "absorption_of_a_small_sphere_in_water_um2_per_um3": {"400 to 700 nm": 19, "700 to 1350 nm": 2.9}, "mean_interband_ε2_from_800_to_2500_nm": 52}, "ground_state": {"method": "r²SCAN", "program": "dft", "energy_above_hull_meV_per_atom": 44, "magnetic_order": "none"}, "notes_on_the_results": {"notes": ["The free electrons' plasma energy is 6.28 eV (6.0 across c and 6.9 along c). The plasmon is given for light polarised along c, where the crystal conducts best. That polarisation's ε₁ first rises through zero at 8.13 eV, but with an ε₂ of 2.6 that is too damped to count as a plasmon. With such a loss a zero counts only if its width is under a fifth of its energy, and this one's width is 4.08 eV. The lowest zero that is sharp, or has little loss, is the plasmon at 12.82 eV.", "For light polarised along c, the ε₂ of the transitions between bands is already over 1 at 0.3 eV, the lowest energy that is looked at, so no onset is given. A clear window, in which it stays under 1 just above the plasmon, is looked for only where the plasmon lies under 5 eV.", "At 633 nm, depending on the polarisation, it reflects 70% across c and 79% along c, a contrast of 9 points.", "The absorption of a small sphere of it in water has no strong, clear peak between 0.5 and 5 eV, but rises to 98 μm² per μm³ by 5 eV. The sphere's plasmon needs ε₁ near −3.5 and a small ε₂."]}, "run_times": {"this_property": ["r²SCAN single point with independent-particle optics (8 atoms, 512 k-points, 109 bands, k·p interpolation between the k-points): 77 s on 4 vCPUs (AMD EPYC)."]}}